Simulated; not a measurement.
{"formula": "Rb3K4AgCl8", "space_group": "C2/m", "property": "refractive index and optical absorption", "method": {"name": "r²SCAN+rVV10 by independent particles, moved to HSE06's gap, without excitons, local fields, phonons or spin–orbit coupling", "program": "dft", "known_error": "In our tests on 54 crystals with direct gaps over 1.2 eV, it missed the refractive index measured below the gap by 3% on average, while Abbe numbers were about a quarter too high, and absorption near the edge was often only half the measured."}, "notes": ["The onsets rest on HSE06's gap, which is too narrow in such halides, and leave out excitons, which lower a real edge and so take back part of that error. In our tests on five, that gap lay from 1.5 eV under the measured edge of absorption to 0.3 above it.", "The remaining notes are on the crystal's structure and ground state.", "r²SCAN+rVV10 puts Cu's and Ag's filled d levels too high, so such a compound's gap is typically 1 to 2 eV too narrow, and can close."], "values": {"refractive_index_at_long_wavelengths": 1.59, "electronic_permittivity": 2.52, "refractive_index_at_589_nm": 1.6, "birefringence_at_long_wavelengths": 0.009, "birefringence_at_589_nm": 0.01, "abbe_number": 47, "onset_of_direct_absorption_at_1_per_μm_eV": 5.85, "onset_above_band_gap_eV": 1.05, "onset_of_direct_absorption_at_10_per_μm_eV": 6.51, "direct_absorption_at_589_nm_per_μm": 0, "efficiency_of_an_ideal_solar_cell_0.5_μm_thick_by_direct_absorption_percent": 0.0}, "structure": {"cell": {"a": 15.325, "b": 8.85, "c": 8.817, "beta": 124.77}, "sites": [["Rb", "2a", 0, 0, 0], ["Rb", "4e", 0.25, 0.25, 0], ["K", "2c", 0, 0, 0.5], ["K", "2d", 0, 0.5, 0.5], ["K", "4f", 0.25, 0.25, 0.5], ["Ag", "2b", 0, 0.5, 0], ["Cl", "4i", 0.2483, 0, 0.7389], ["Cl", "4i", 0.255, 0, 0.265], ["Cl", "8j", 0.0045, 0.2753, 0.2379]], "relaxed_in": "r²SCAN+rVV10", "starting_structure": "a calculated one from the Alexandria database"}, "ground_state": {"method": "r²SCAN+rVV10", "program": "dft", "energy_above_hull_meV_per_atom": 43, "magnetic_order": "none"}, "notes_on_the_results": {"notes": ["Every transition is moved up by 1.07 eV, which makes the least direct gap 4.81 eV, as in HSE06. That is also its band gap, to within 0.02 eV. The calculated cell is nearly 4 copies of a smaller one, whose bands it folds together, so the least direct gap here may be an indirect gap of that smaller cell.", "The transition across r²SCAN+rVV10's least direct gap, at Γ in this cell's folded zone, is forbidden or nearly so: its Kane energy 2|p|²/m is under 0.01 eV. The first transition at that point whose mean Kane energy is 1 eV or more lies 1.04 eV higher.", "Direct absorption that is under 1 per μm, but can still matter in a thick piece, begins at the least direct gap of 4.81 eV.", "The polarisations' onsets lie close together: their spread, from where one reaches 1 per μm to where all do, is 0.01 eV.", "Up to 12 eV, the mean ε₂, smoothed by 0.1 eV, has peaks of 1.3 at 6.9 eV, 2.8 at 9.3 eV and 2.4 at 10.2 eV."]}, "run_times": {"this_property": ["HSE06 single point with band energies (16 atoms, 16 k-points, bands at 3 k-points): 43 s on 16 vCPUs (Intel Xeon).", "r²SCAN+rVV10 single point with independent-particle optics (16 atoms, 48 k-points, 155 bands, k·p interpolation between the k-points): 64 s on 16 vCPUs (Intel Xeon).", "r²SCAN+rVV10 single point with independent-particle optics (16 atoms, 48 k-points, 1 k-point for the optics, 42 empty bands): 32 s on 16 vCPUs (Intel Xeon).", "Together these used 37 vCPU-minutes."]}}